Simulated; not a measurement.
{"formula": "LuUO4", "space_group": "R-3m", "property": "refractive index and optical absorption", "method": {"name": "r²SCAN+U by independent particles, moved to HSE06's gap, without excitons, local fields, phonons or spin–orbit coupling", "program": "dft", "known_error": "We have no test on magnets, and in our tests on 54 other crystals with direct gaps over 1.2 eV, it missed the refractive index measured below the gap by 3% on average."}, "notes": ["In a magnet one shift for all transitions is crude, and those within an ion's own shell, which colour many such crystals, are missing. Its magnetic order, with its orbitals, has less symmetry than the given structure, and so adds to any difference between polarisations. Domains, or warmth, would average that part out. With uranium, spin–orbit coupling could lower the edge by anything from almost nothing to about 1.2 eV, and no value from this spectrum is corrected for that. If p, d or f levels of uranium form a band edge, spin–orbit coupling mixes them, which can brighten a weak or forbidden transition, though not one that parity forbids, and can shrink the spread between polarisations. r²SCAN+U misplaces the f levels of uranium, so the transitions from or to them are unreliable.", "Spin–orbit coupling, which is left out, splits a partly filled f shell, and may change the gap and this spectrum markedly.", "r²SCAN puts lutetium's filled 4f level too high, so it may form the valence top here or mix into it, where a real crystal's doesn't.", "The onsets share the error of HSE06's gap. We have no test on such magnets, and in our tests on four magnetic dioxides of actinides HSE06 missed the measured gap by 0.3 eV on average.", "The remaining notes are on the crystal's structure and ground state.", "The ground state's moments on uranium are the spins alone, without the orbital moments that spin–orbit coupling brings. The real moments on uranium, and their order, may be quite different, or they may vanish.", "An order of f orbitals can distort a crystal far more here than it really does.", "In our tests on UO₂, CeO₂ and CeF₃, the gap in r²SCAN+U was about 1 to 3 eV too narrow (against the measured gaps in Chen and Kaltsoyannis, J. Phys. Chem. C 126, 11426, 2022; Lukens et al., Chemical Science, 2023; and Itoh et al., Journal of Luminescence, 2009).", "With spin–orbit coupling a gap in r²SCAN+U is usually too narrow, so it needn't be nearer the real one than the gap without.", "r²SCAN+U can choose the wrong magnetic order, or give one to a crystal that really has none."], "caution": "Some of these results are doubtful; see the notes after them.", "values": {"refractive_index_at_long_wavelengths": 2.21, "electronic_permittivity": 4.88, "refractive_index_at_589_nm": 2.28, "refractive_index_at_589_nm_by_polarisation": {"across c": 2.25, "along c": 2.34}, "birefringence_at_long_wavelengths": 0.13, "birefringence_at_589_nm": 0.127, "abbe_number": 20, "onset_of_direct_absorption_at_1_per_μm_eV": 2.93, "onset_above_band_gap_eV": 0.25, "onset_of_direct_absorption_at_10_per_μm_eV": 4.63, "direct_absorption_at_589_nm_per_μm": 0, "efficiency_of_an_ideal_solar_cell_0.5_μm_thick_by_direct_absorption_percent": 4.9}, "structure": {"cell": {"a": 3.846, "c": 17.599}, "sites": [["Lu", "3a", 0, 0, 0], ["U", "3b", 0, 0, 0.5], ["O", "6c", 0, 0, 0.13], ["O", "6c", 0, 0, 0.379]], "relaxed_in": "r²SCAN+U (U = 1 eV on uranium)", "starting_structure": "a calculated one from the Alexandria database"}, "ground_state": {"method": "r²SCAN+U", "program": "dft", "energy_above_hull_meV_per_atom": 33, "magnetic_order": "antiferromagnetic"}, "notes_on_the_results": {"notes": ["Every transition is moved up by 1.35 eV, which makes the least direct gap 2.84 eV, as in HSE06. The band gap in HSE06 is 2.69 eV, and without phonons nothing is absorbed between the two.", "The transition across r²SCAN+U's least direct gap is forbidden or nearly so: its Kane energy 2|p|²/m is under 0.01 eV. No transition at that point up to 3.0 eV higher has a mean Kane energy of 1 eV.", "Some polarisation reaches 1 per μm at 2.89 eV, and at 4.54 eV all of them do, a spread of 1.66 eV. By axis, it is first reached at 2.91 eV across c and 3.63 eV along c. In between, the strongest absorption falls back to 2.0 per μm, at 4.46 eV.", "Up to 10 eV, the mean ε₂, smoothed by 0.1 eV, has peaks of 0.58 at 3.1 eV, 0.74 at 3.9 eV and 5.0 at 5.9 eV.", "Sunlight (AM1.5G) offers 4.1 mA/cm² above the band gap of 2.69 eV, of which a film 500 nm thick on a mirror, with no reflection at its front, absorbs 2.2 by direct transitions. With only the radiative loss of a perfect absorber with that gap, a film's efficiency would be 4.9%.", "The order of its spins splits polarisations that the given structure makes alike, so the spread of the onsets is unsure, and the birefringence may owe something to that order.", "The remaining notes are on the crystal's structure and ground state.", "The crystal lies 33 meV per atom above another structure of this formula, one from our own calculations in space group I4/mcm.", "An order of the f orbitals strains the crystal by up to 1.7% and shifts atoms by up to 0.01 Å, which is averaged out in the structure that is given."]}, "run_times": {"this_property": ["HSE06 single point with band energies, 2 runs (12 atoms, 56 k-points, bands at 5 k-points, spin-polarised): 5.9 to 8.2 min each on 16 vCPUs (Intel Xeon).", "PBEsol+U single point, 2 runs (12 atoms, 16 k-points, spin-polarised): 17 to 33 s each on 4 vCPUs (Intel Xeon).", "PBEsol+U search for the lowest filling of the orbitals (12 atoms, 16 k-points, spin-polarised, light settings): 2.1 min on 4 vCPUs (Intel Xeon).", "r²SCAN+U single point with independent-particle optics, 2 runs (12 atoms, 270 k-points, spin-polarised): 85 s (1 k-point for the optics, 50 empty bands) and 16 min (68 empty bands, k·p interpolation between the k-points) on 16 vCPUs (Intel Xeon).", "Together these used 8.5 vCPU-hours."]}}